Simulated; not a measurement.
{"formula": "WMo2Se6", "space_group": "P3m1", "property": "large polarons", "method": {"name": "r²SCAN+rVV10, by Fröhlich's model and Feynman's solution of it, from the band masses, the Born charges and the vibrations at Γ, with the response to a field in r²SCAN", "program": "dft", "known_error": "In our tests on six simple semiconductors and halides, the electrons' coupling lay within 20% of the value that follows from measurements in five (listed by Devreese, arXiv:cond-mat/0004497) and was half of it in CuCl (whose measured phonon we took from memory), and holes, edges of d or f bands and compounds of Pb, Bi or Po weren't tested."}, "notes": ["Spin–orbit coupling is left out. Where an edge is made of the levels of W or Se, other than s levels, it can change that carrier's mass severalfold, and the other values change with the mass.", "Masses are in electron masses, at the polar phonons' energy from each band edge, and α is the Fröhlich coupling. The model leaves out short-range forces, which can trap a carrier whatever its α.", "Here k is in the reciprocal vectors of the cell that is given."], "caution": "Some of these results are doubtful; see the notes after them.", "values": {"electron_frohlich_coupling": 0.024, "electron_polaron_binding_meV": 0.87, "electron_polaron_mass_m_e": 0.64, "hole_frohlich_coupling": 0.031, "hole_polaron_binding_meV": 1.1, "hole_polaron_mass_m_e": 1.0, "mean_longitudinal_polar_phonon_meV": 36}, "structure": {"cell": {"a": 3.303, "c": 20.275}, "sites": [["W", "1a", 0, 0, 0], ["Mo", "1a", 0, 0, 0.3535], ["Mo", "1b", "1/3", "2/3", 0.6765], ["Se", "1a", 0, 0, 0.5947], ["Se", "1a", 0, 0, 0.7583], ["Se", "1b", "1/3", "2/3", 0.0821], ["Se", "1b", "1/3", "2/3", 0.2718], ["Se", "1b", "1/3", "2/3", 0.4353], ["Se", "1b", "1/3", "2/3", 0.9179]], "relaxed_in": "r²SCAN+rVV10", "starting_structure": "a calculated one from the Alexandria database"}, "ground_state": {"method": "r²SCAN+rVV10", "program": "dft", "energy_above_hull_meV_per_atom": 9, "magnetic_order": "none"}, "notes_on_the_results": {"notes": ["ε∞ is 11.86 and ε₀ is 12.1, and 1/ε∞ − 1/ε₀, as a mean over directions, is 0.00154. The longitudinal polar modes that screen most lie between 31 and 38 meV.", "Electrons, at a point near k = (0.18, 0.18, 0): the conductivity mass is 0.64, and α uses ⟨√m⟩² = 0.65. Summed over the polar modes, α is 0.02, and with a mean phonon of 36 meV the length √(ħ/2mω) is 12.9 Å. The polaron is bound by 0.87 meV, and its mass is 0.64. Another valley at a point near k = (0.33, 0.33, 0.04), 0.10 eV further from the gap, is left out.", "Holes, at A: the conductivity mass is 1.0, and α uses ⟨√m⟩² = 1.0. Summed over the polar modes, α is 0.03, and with a mean phonon of 36 meV the length √(ħ/2mω) is 10.2 Å. The polaron is bound by 1.1 meV, and its mass is 1.0.", "The lowest vibration at Γ, at 4 cm⁻¹, is too near zero to tell whether the crystal would distort.", "In this method a strain lowers the structure's energy, so it is mechanically unstable, and these values are for it undistorted.", "With so narrow a calculated gap, ε∞ and a light band's mass can be far off, and the polarons' values with them.", "The remaining notes are on the crystal's structure and ground state.", "At its size, the gap in r²SCAN+rVV10 is typically 20 to 40% too narrow, by our tests, and can be under half the real one."]}, "run_times": {"this_property": ["r²SCAN+rVV10 finite-difference Γ-point phonons with their ground state (9 atoms, 144 k-points): 89 s on 16 vCPUs (AMD EPYC).", "r²SCAN DFPT permittivity and Born charges with their ground state (9 atoms, 144 k-points, further k-points of its own for the field's response): 29 s on 16 vCPUs (AMD EPYC).", "r²SCAN+rVV10 single point with band energies (9 atoms, 98 k-points, bands at 197 k-points): 13 s on 16 vCPUs (AMD EPYC).", "r²SCAN+rVV10 single point with band energies, 4 runs (9 atoms, 98 k-points): from 11 s (bands at 5 k-points) to 21 s (bands at 56 k-points) on 4 vCPUs (AMD EPYC), summing to 55 s.", "Together these used 39 vCPU-minutes."]}}